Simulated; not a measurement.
{"formula": "BaMg4Zn2", "space_group": "Cmmm", "property": "relaxed structure and formation energy", "method": {"name": "r²SCAN", "program": "dft", "known_error": "On alloys and other crystals with few anions or none in our tests, it missed measured formation enthalpies by 0.05 eV per atom and volumes by 1.5% on average. Its competing phases and elements may have used any of our builds. Put on one zero, their energies agreed within 0.13 meV per atom in nine of ten, but about one magnetic run in fifty ended in another state."}, "notes": ["A learned potential took the relaxation's first steps, and DFT finished it. No distortion of lower symmetry was looked for, except any that an order of spins or orbitals brings, so the crystal may be unstable against one.", "The hull is built from a list of measured and predicted phases of these elements, in the same method. Most of those were relaxed by a learned potential and then loosely by DFT, which in a few left the potential's cell as it was.", "The states at the Fermi level are averaged over about 0.1 eV.", "A label such as Mg1 counts that element's sites, in the structure's order.", "The formation energy is relative to bcc Ba, hcp Mg and hcp Zn.", "Our list of phases has no other structure of this formula, so none was compared."], "structure": {"cell": {"a": 4.59, "b": 16.499, "c": 4.63}, "sites": [["Ba", "2a", 0, 0, 0], ["Mg", "4i", 0, 0.3169, 0], ["Mg", "4j", 0, 0.1833, 0.5], ["Zn", "4j", 0, 0.4186, 0.5]], "relaxed_in": "r²SCAN", "before_relaxation": {"source": "a calculated one from the Alexandria database", "space_group": "Cmmm", "cell": {"a": 4.548, "b": 17.125, "c": 4.576}, "sites": [["Ba", "2a", 0, 0, 0], ["Mg", "4i", 0, 0.3171, 0], ["Mg", "4j", 0, 0.1824, 0.5], ["Zn", "4j", 0, 0.42, 0.5]]}}, "values": {"formation_energy_eV_per_atom": -0.12, "energy_above_hull_meV_per_atom": 22, "cohesive_energy_eV_per_atom": 1.81, "band_gap_eV": 0.0, "states_at_fermi_level_per_eV_per_atom": 0.58, "unenhanced_sommerfeld_coefficient_mJ_per_K2_per_mol_of_atoms": 1.36, "density_g_per_cm3": 3.46, "volume_Å3_per_atom": 25.04, "magnetic_order": "none", "dimensions_of_bonding": 3, "is_polar": false, "nearest_neighbours_Å": {"Zn–Zn": 2.69, "Mg–Zn": 2.84, "Ba–Zn": 3.53}, "neighbours": {"Ba": "8 Zn at 3.53 Å and 8 Mg (4 at 3.79 and 4 at 3.81 Å)", "Mg1": "2 Zn at 2.86 Å (108° apart), 8 Mg (2 at 3.19, 2 at 3.20 and 4 at 3.26 Å) and 2 Ba at 3.79 Å [cuboctahedron]", "Mg2": "2 Zn at 2.84 Å (108° apart), 8 Mg (2 at 3.18, 2 at 3.20 and 4 at 3.26 Å) and 2 Ba at 3.81 Å", "Zn": "1 Zn at 2.69 Å, 4 Mg (2 at 2.84 and 2 at 2.86 Å) and 4 Ba at 3.53 Å"}, "lowest_mixture_of_other_formulas": [{"formula": "BaMg9Zn2", "space_group": "I4_1/amd", "share_of_atoms": 0.615, "formation_energy_eV_per_atom": -0.113, "structure_is_from": "Alexandria"}, {"formula": "BaZn5", "space_group": "Cmcm", "share_of_atoms": 0.22, "formation_energy_eV_per_atom": -0.26, "structure_is_from": "the Materials Project"}, {"formula": "BaMg2", "space_group": "P6_3/mmc", "share_of_atoms": 0.165, "formation_energy_eV_per_atom": -0.097, "structure_is_from": "the Materials Project"}], "energy_above_that_mixture_meV_per_atom": 22}, "notes_on_the_results": {"notes": ["The relaxed crystal is itself among the listed phases, one from Alexandria.", "No moments survive from a start with parallel spins."]}, "run_times": {"relaxation_and_ground_state": ["The learned potential PET-MAD, first guess at the structure, which DFT may not use (7 atoms): 23 s on 4 vCPUs (Intel Xeon).", "r²SCAN single point (7 atoms, 75 k-points, spin-polarised): 18 s on 4 vCPUs (AMD EPYC).", "r²SCAN relaxation, 2 runs (7 atoms): 10 s (216 k-points, 7 steps) and 14 s (512 k-points, 6 steps) on 16 vCPUs (AMD EPYC).", "r²SCAN single point, 3 runs (7 atoms): from 10 s (224 k-points, light settings) to 17 s (224 k-points, spin-polarised, light settings) on 4 vCPUs (AMD EPYC), summing to 43 s.", "r²SCAN single point with band energies (7 atoms, 280 k-points, bands at 220 k-points): 9 s on 16 vCPUs (AMD EPYC).", "Together these used 14 vCPU-minutes."]}}